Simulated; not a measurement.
{"formula": "MgBeSe2", "space_group": "I-42d", "property": "point defect", "of": {"defect": "interstitial Se"}, "method": {"name": "HSE06 supercell at one k-point, with the atoms held where r²SCAN left them after a search in PBEsol, and corrected for its size", "program": "VASP 6.6.1, with our DFT code for the band gap and the permittivities, and pydefect 0.10.1 for the correction", "known_error": "This sort of defect wasn't checked systematically, but donors' levels deeper than 0.1 eV were 0.3 eV from measured ones on average, and anion vacancies' 0.5 eV; it binds localised holes less deeply than our study in r²SCAN, by up to 2 eV in the widest gaps."}, "notes": ["Charges from +4 to −2 were calculated, in a supercell of 48 atoms whose images lie 10.4 Å apart. There, at one mean-value k-point, away from Γ, VASP relaxed 23 defect structures with PBEsol, and then, with r²SCAN, the best at each charge that the defect held. A relaxation stops, often at its first step in the second functional, once it is predicted to gain under 4 meV more in the first or 8 meV in the second, and that gain is counted. One that runs out of steps may have up to 50 meV left. The size correction (after Kumagai and Oba) uses a static permittivity of 7.5 to 7.7 by axis.", "Only its likeliest places were calculated, so a lower one may have been missed. Only the nearest neighbours are listed, so longer bonds may be left out.", "The remaining notes are on the crystal's structure and ground state.", "The gap in r²SCAN is typically 20 to 30% too narrow, by our tests."], "caution": "Some of these results are doubtful; see the notes after them.", "structure": {"cell": {"a": 5.644, "c": 10.715}, "sites": [["Mg", "4a", 0, 0, 0], ["Be", "4b", 0, 0, 0.5], ["Se", "8d", 0.2962, 0.25, 0.125]], "relaxed_in": "r²SCAN", "starting_structure": "a calculated one from the Alexandria database"}, "values": {"host_band_gap_eV": 3.65, "stable_charges": null, "transition_levels": [{"charges": "+2/0", "above_valence_band_eV": null, "below_conduction_band_eV": null}, {"charges": "0/-2", "above_valence_band_eV": 3.35, "below_conduction_band_eV": 0.3}]}, "ground_state": {"method": "r²SCAN", "program": "our DFT code", "energy_above_hull_meV_per_atom": 44, "magnetic_order": "none"}, "notes_on_the_results": {"notes": ["VASP then ran HSE06 on five of the defect's structures and on the perfect cell, with the atoms held. Those are the states that were stable in r²SCAN or might become so, and the hybrid hasn't tested any other charge. The valence-band top is the perfect cell's highest level, moved by r²SCAN's step from its k-point to the true top, and the gap of 3.6 eV is HSE06's by our DFT code.", "As the Fermi level rises through the gap, the defect's charge seems to go from +2 to 0, then −2. (+2/0) isn't settled: at a charge of +1, no state was found that holds its electron, but with a calculated band mass of 0.39 free-electron masses that would be bound too tightly for a hydrogen-like model. Whatever that state's energy, the charges +2 and 0 cross 0.43 eV above the valence-band top and 3.22 eV below the conduction-band bottom. The charge of 0 may not be stable at all, since the state at a charge of +1 may lie lower. (0/−2) lies 3.35 eV above the valence-band top and 0.30 eV below the conduction-band bottom. It takes more than one electron at once, but there the charge −1 lies 0.08 eV higher, so near that a negative U isn't shown.", "Counting from the valence-band top, the study from r²SCAN's energies, in the same gap, has (+2/0) unsettled at 0.45 eV; (0/−1) unsettled at 3.21 eV; (−1/−2) at 3.51 eV. That study's energy at a charge of −1 isn't plain r²SCAN's, whose self-interaction tends to spread a carrier. The trapped hole's energy is taken from its orbital, as calculated in the same structure without that carrier.", "At a charge of −2, it has 1 Be at 2.12 Å and 3 Mg at 2.41 to 2.67 Å, and one Se atom has moved 1.2 Å away from it. At a charge of 0, it has 1 Be at 2.13 Å, 1 Se at 2.36 Å and 2 Mg at 2.62 to 2.71 Å, and one Se atom has moved 1.2 Å away from it. At a charge of +2, it has 3 Se at 2.48 to 2.94 Å and 2 Mg at 2.60 to 3.01 Å, and one Mg atom has moved 1.8 Å away from it.", "With self-interaction taken out, the study in r²SCAN traps a hole 3.51 eV from the valence-band top, at a charge of −1. Methods can differ by half an eV or more on such a carrier, even on one structure.", "HSE06 often makes so wide a gap too narrow, by a few tenths of an eV or, in the widest, by over 2 eV, so levels may lie further from one edge or both than is given, and one just inside the true gap may be missed."]}, "run_times": {"this_property": ["Our DFT code, r²SCAN single point (8 atoms, 75 k-points): 3 s on 4 vCPUs (Intel Xeon 6975P-C).", "Our DFT code, HSE06 single point with band energies (8 atoms, 32 k-points, bands at 1 k-point): 23 s on 16 vCPUs (AMD EPYC).", "Our DFT code, r²SCAN single point with band energies (8 atoms, 5×5×5 k-mesh, bands at 4 k-points): 10 s on 4 vCPUs (AMD EPYC).", "Our DFT code, r²SCAN DFPT Γ-point phonons, permittivity and Born charges with their ground state (8 atoms, 75 k-points, further k-points of its own for the field's response): 20 s on 16 vCPUs (AMD EPYC).", "pydefect, finite-size charge corrections, 35 runs: 2 to 4 s each on 4 vCPUs, summing to 1.7 min.", "Its runs, timed or not, include those on the perfect crystal, and the semilocal search for the defect's structures."]}}